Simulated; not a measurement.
{"formula": "InAsS3", "space_group": "Cmc2_1", "property": "point defect", "of": {"defect": "S vacancy", "site": ["S", "4a", 0, 0.0803, 0.3419]}, "method": {"name": "r²SCAN+rVV10 supercell at one k-point, searched from several starting structures in PBEsol, corrected for its size, and set against HSE06's band edges", "program": "VASP 6.6.1, with our DFT code for the band edges and the permittivity, and pydefect 0.10.1 for the correction", "known_error": "Seven anion vacancies' levels were 0.6 eV from measured ones on average; formation energies were 0.5 eV off for Schottky and Frenkel pairs, nearly all in halides, and a like calculation of neutral oxygen vacancies was 0.8 eV off."}, "notes": ["Each charge's spin was chosen at a k-point that splits degenerate levels, and in PBEsol unless another came close there, so a higher one may be the true one. Only the nearest neighbours are listed, so longer bonds may be left out.", "The remaining notes are on the crystal's structure and ground state.", "The gap in r²SCAN+rVV10 is typically 20 to 30% too narrow, by our tests."], "caution": "Some of these results are doubtful; see the notes after them.", "values": {"host_band_gap_eV": 1.5, "stable_charges": null, "transition_levels": [{"charges": "+2/0", "above_valence_band_eV": null, "below_conduction_band_eV": null}, {"charges": "0/-2", "above_valence_band_eV": null, "below_conduction_band_eV": null}], "formation_energy_with_fermi_level_at_valence_band_top_eV": {"+2": -0.31, "+1": 0.81, "0": 1.68, "-1": 2.77, "-2": null}, "formation_energy_with_fermi_level_in_mid_gap_eV": 1.19, "growth_for_these_energies": {"favours_the_defect": "most", "chemical_potentials_from_elements_at_0_K_eV": {"S": -0.21}, "in_equilibrium_with": ["the phases into which the crystal would decompose, in its place", "solid As₂S₃ from the Materials Project", "solid As₄S₄ from the Materials Project"]}, "opposite_growth": {"chemical_potentials_from_elements_at_0_K_eV": {"S": 0.0}, "in_equilibrium_with": ["the phases into which the crystal would decompose, in its place", "elemental S"], "adds_to_formation_energy_eV": 0.21}, "capture_of_a_carrier": {"charge_before": 0, "captures": "hole", "zero_phonon_line_eV": 0.87, "relaxation_energy_eV": null, "mean_phonon_energy_meV": null, "huang_rhys_factor": null, "classical_barrier_to_nonradiative_capture_eV": null, "emission_peak_if_radiative_eV": null, "emission_width_at_300_K_eV": null}}, "structure": {"cell": {"a": 3.692, "b": 18.704, "c": 6.313}, "sites": [["In", "4a", 0, 0.164, 0], ["As", "4a", 0, 0.3546, 0.001], ["S", "4a", 0, 0.0803, 0.3419], ["S", "4a", 0, 0.2505, 0.6501], ["S", "4a", 0, 0.4137, 0.3225]], "relaxed_in": "r²SCAN+rVV10", "starting_structure": "a calculated one from the Alexandria database"}, "ground_state": {"method": "r²SCAN+rVV10", "program": "our DFT code", "energy_above_hull_meV_per_atom": 40, "magnetic_order": "none"}, "notes_on_the_results": {"notes": ["Charges from +2 to −4 were calculated, in a supercell of 50 atoms whose images lie 9.7 Å apart. There, at one mean-value k-point, away from Γ, VASP relaxed a range of defect structures with PBEsol, and then, with r²SCAN+rVV10, the best at each charge that the defect held. A relaxation stops, often at its first step in the second functional, once it is predicted to gain under 4 meV more in the first or 8 meV in the second, and that gain is counted. One that runs out of steps may have up to 50 meV left. The size correction (after Kumagai and Oba) uses a static permittivity of 8 to 96 by axis. Of three sites it is on the one that is lowest at a charge of +2, by 0.22 and 0.60 eV in PBEsol. Its other charges were started only there, and on another site its levels may differ.", "Aligned by the mean electrostatic potential, HSE06's valence-band top lies 0.21 eV below r²SCAN+rVV10's, and its conduction-band bottom 0.17 eV above r²SCAN+rVV10's, whose gap is 1.12 eV with the supercell's settings. Unless it is said below, a deep level stays put while those edges move, so its depth changes by that edge's shift.", "At a charge of +2, its 2 nearest As (at first 2.43 Å away) move by 0.2 to 0.4 Å outwards, and its nearest In (at first 2.67 Å away) moves about 0.35 Å outwards. At a charge of 0, its 2 nearest As (at first 2.43 Å away) move by 0.1 to 0.4 Å outwards, and its nearest In (at first 2.67 Å away) moves about 0.85 Å inwards. At a charge of −2, one In atom nearby moves 1.1 Å towards the site, and then has 4 S at 2.77 to 2.93 Å and 2 As at 2.90 Å. At a charge of −4, its 2 nearest As (at first 2.43 Å away) move by 0.1 to 0.4 Å inwards, and its nearest In (at first 2.67 Å away) moves about 0.85 Å inwards.", "These energies put the crystal 40 meV per atom above its competing phases of other formulas, so it is taken as level with them, which narrows the chemical potentials' range or fixes them.", "At a charge of 0 the defect can capture a hole from the valence-band top, which frees 0.87 eV. The energy that the atoms then give to phonons is uncertain, since before they move the captured carrier may lie partly in a band, so it isn't given, and nor is what follows from it. Any error in HSE06's gap passes into these energies. This capture is at the level (+1/0), 0.87 eV above the valence-band top and 0.62 eV below the conduction-band bottom. That isn't among the levels above, since the state at a charge of +1 misses being stable by 0.12 eV where it comes nearest. In that state, with one unpaired electron and 53% of the atoms' spin on one As, its 2 nearest As (at first 2.43 Å away) move by up to 0.4 Å outwards and 0.2 Å inwards, and its nearest In (at first 2.67 Å away) moves about 0.3 Å outwards.", "The spin isn't settled, since with two unpaired electrons the charge of −2 lies only about 0.12 eV higher than with none. At a charge of −4 the defect has more electrons than its kind usually holds. The extra electrons may be trapped on the host's atoms beside it, and no run shows whether they would be lower if trapped far away. Its structures include those of a second search, for the crystal's doping limits, which chooses its own starting structures and charges. That search found the best at a charge of +1. Each of those new best structures, as PBEsol had it, was also relaxed at the charges beside its own, which gave no clearly lower state in which the defect holds its charge. Such a structure was kept in place of the first search's only if r²SCAN+rVV10 put it over 0.05 eV lower, both with and without the size correction and the band edges' moves.", "A charge more negative than −2 would be unusual for this defect, and isn't counted. The charge −3 misses being stable by 0.21 eV. But its electron is taken to move with the conduction-band bottom from r²SCAN to HSE06, which adds 0.17 eV, while those at −4 aren't, in much the same structure. So it may be stable, and its energy and levels aren't settled. Whether a charge more negative than −2 is stable isn't known, since that turns on an energy that this method can't give.", "With the Fermi level less than 0.16 eV above the valence-band top its energy is below zero, so it would form until it had pushed the Fermi level back.", "Separate calculations, on this crystal or similar ones, suggest that, at a charge of −2, −3 or −4, the vacancy may have a lower structure than this search found, in which an atom of another element has left its own site for the empty one. So the values that this is estimated to change most aren't given, and others may be off by some tenths of an eV. The other values and notes are for the structures that were found, which may persist behind a barrier that wasn't calculated."]}, "run_times": {"this_property": ["Our DFT code, r²SCAN single point, 2 runs (10 atoms): 10 s (40 k-points) and 15 s (200 k-points) on 4 vCPUs (AMD EPYC).", "Our DFT code, r²SCAN single point with band energies, 3 runs (10 atoms, 40 k-points): from 10 s (bands at 8 k-points) to 21 s (bands at 63 k-points) on 4 vCPUs (AMD EPYC), summing to 45 s.", "Our DFT code, HSE06 single point with band energies (10 atoms, 100 k-points, bands at 2 k-points): 2.2 min on 16 vCPUs (Intel Xeon).", "Our DFT code, r²SCAN single point with band energies (10 atoms, 135 k-points, bands at 4 k-points): 17 s on 4 vCPUs (Intel Xeon).", "Our DFT code, r²SCAN DFPT Γ-point phonons, permittivity and Born charges with their ground state (10 atoms, 60 k-points, 240-point k-mesh for the density and further k-points of its own for the field's response): 67 s on 16 vCPUs (Intel Xeon).", "pydefect, finite-size charge corrections, 35 runs: 2 to 4 s each on 4 vCPUs, summing to 99 s.", "A calculation may also rest on runs that weren't added for it.", "Its runs, timed or not, include those on the perfect crystal, and any on an element, but not those behind its hull of competing phases."]}}